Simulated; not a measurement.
{"formula": "Pr2O2Se", "space_group": "P-3m1", "property": "band gap", "method": {"name": "HSE06, without phonons or spin–orbit coupling", "program": "our DFT code", "known_error": "In our tests on six semiconductors with 4f electrons in the core, HSE06's gap was narrower than the measured one, mostly an edge of absorption, by 0.35 eV on average and by up to 0.6."}, "notes": ["Real 4f levels can lie within the gap, and absorb light below it.", "The remaining notes are on the crystal's structure and ground state.", "Pr is calculated as trivalent, with its 4f electrons held in the core, so their moment and levels are left out. Its PAW file is pslibrary's, regenerated with an added f projector that was set by agreement with VASP."], "caution": "The crystal's structure or ground state is in some doubt; see the notes after the results.", "structure": {"cell": {"a": 4.047, "c": 7.104}, "sites": [["Pr", "2d", "1/3", "2/3", 0.288], ["O", "2d", "1/3", "2/3", 0.6256], ["Se", "1a", 0, 0, 0]], "relaxed_in": "r²SCAN", "starting_structure": "a measured one from the Crystallography Open Database"}, "values": {"band_gap_eV": 3.15, "gap_type": "indirect", "valence_top_at": "A", "conduction_bottom_at": "K", "least_direct_gap_eV": 3.67, "least_direct_gap_at": "Γ"}, "ground_state": {"method": "r²SCAN", "program": "our DFT code", "energy_above_hull_meV_per_atom": 0, "band_gap_eV": 2.53, "magnetic_order_without_4f_moments": "none"}, "notes_on_the_results": {"notes": ["The remaining notes are on the crystal's structure and ground state.", "Learned potentials relaxed some other structures of this formula and put them higher, and DFT didn't calculate them, so one may still be lower."]}, "run_times": {"this_property": ["Our DFT code, HSE06 single point (5 atoms, 144 k-points): 16 s on 16 vCPUs (AMD EPYC)."]}}